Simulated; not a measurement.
{"series": "Si3H8* + Cl* → SiH3SiH2SiH2* + HCl* on TaSi₂(10-12)", "what_changes": "the layer that covers the face", "about": "These values are gathered from the members' own records, and the series may have further members that aren't given here. A pair of members is compared in the methods that have both. The methods disagree on it if two put it in opposite orders, each by more than any stated margin, and it's otherwise too close to tell if one is within that margin. Signs are counted likewise. A percentage is null where the mean size is within the margin. Agreement between methods doesn't show that they're right.", "quantities": [{"quantity": "the top above the reactants, in eV", "methods_and_checks": ["Plane-wave PAW DFT. rev-vdW-DF2 made the structures and vibrations, from starts that learned potentials proposed, and r²SCAN+rVV10, optB88-vdW and RPBE are single points on those structures. optB88-vdW is close kin to rev-vdW-DF2, so their agreement shows little. RPBE has no dispersion, so it binds large fragments too weakly, to the slab and to each other. A star marks what is adsorbed. Energies are electronic, with no zero-point energy unless they say so. PET-MAD ran with D3 dispersion. A covered cell keeps its whole layer, and no barrier to getting through that is counted. Against 15 barriers of small molecules on Ru, Rh, Ir and NiAl, derived from measurements (three are those of functionals that match molecular beams, one of them RPBE), the mean absolute error was 0.41 eV (46% of the mean size) in rev-vdW-DF2, 0.50 (55%) in r²SCAN+rVV10, 0.35 (39%) in optB88-vdW and 0.16 (18%) in RPBE. On average rev-vdW-DF2 put the 7 from the gas 0.56 eV (77%) too low, the 5 splittings on the surface 0.29 eV (31%) too low and the 3 recombinations 0.28 eV (22%) too high. In rev-vdW-DF2, 29 differences between them of over 0.2 eV (0.87 on average) were 58% off, and 86% had the right sign. So rev-vdW-DF2 missed our pass mark (0.2 eV and 25%, with differences under 50% off and 85% right in sign). RPBE met it. Trends between faces are barely tested. No measured case had a halogen, a precursor or a large ligand, or was on Mo or a silicide. That check is of clean faces. Among spectators only two values were checked, water's binding among O on Ru and CO's barrier to burning among O on Rh (with 0.44 of a layer, against the measured 0.5), and the mean absolute error was 0.18 eV (20% of the mean size) in rev-vdW-DF2, 0.33 (37%) in r²SCAN+rVV10, 0.18 (21%) in optB88-vdW and 0.27 (30%) in RPBE. These are too few for a pass."], "members": [{"member": "none", "note": "On the lowest proposed path DFT couldn't converge this step's saddle, so the barrier is only an estimate, which may be too high or too low.", "rev-vdW-DF2": 0.45, "r²SCAN+rVV10": 0.44, "optB88-vdW": 0.66, "RPBE": 0.78}, {"member": "Cl*, 12 in the cell, or 7.9 a nm²", "note": "Its own record lists doubts. ", "rev-vdW-DF2": 2.27, "r²SCAN+rVV10": 2.45, "optB88-vdW": 2.33, "RPBE": 2.75}], "agreement": {"margin": 0.05, "all methods but RPBE": {"on_each_member's_sign": {"agree": 2, "disagree": 0}, "on_each_pair's_order": {"agree": 1, "disagree": 0}}, "all methods": {"on_each_member's_sign": {"agree": 2, "disagree": 0}, "on_each_pair's_order": {"agree": 1, "disagree": 0}}, "r²SCAN+rVV10 against rev-vdW-DF2": {"on_each_member's_sign": {"agree": 2, "disagree": 0}, "on_each_pair's_order": {"agree": 1, "disagree": 0}, "mean_difference": 0.085, "mean_absolute_difference_as_percent_of_the_mean_size": 7.0, "mean_absolute_difference_in_changes_between_members_as_percent_of_their_mean_size": 10.4}, "optB88-vdW against rev-vdW-DF2": {"on_each_member's_sign": {"agree": 2, "disagree": 0}, "on_each_pair's_order": {"agree": 1, "disagree": 0}, "mean_difference": 0.135, "mean_absolute_difference_as_percent_of_the_mean_size": 9.9, "mean_absolute_difference_in_changes_between_members_as_percent_of_their_mean_size": 8.2}, "RPBE against rev-vdW-DF2": {"on_each_member's_sign": {"agree": 2, "disagree": 0}, "on_each_pair's_order": {"agree": 1, "disagree": 0}, "mean_difference": 0.405, "mean_absolute_difference_as_percent_of_the_mean_size": 29.8, "mean_absolute_difference_in_changes_between_members_as_percent_of_their_mean_size": 8.2}}}]}